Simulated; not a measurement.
{"formula": "CsCdCl3", "space_group": "Pm-3m", "property": "lattice thermal conductivity", "of": {"temperature_K": 600}, "method": {"name": "the phonons' Boltzmann equation with three-phonon, four-phonon and isotope scattering, and wave-like tunnelling between branches, on forces from r²SCAN+rVV10", "program": "The DFT code, phono3py 4.13 and FourPhonon 1.3, with our own scripts for the force constants", "known_error": "In our tests near 300 K, some in PBEsol, crystals that were too anharmonic for this method or had imaginary modes came out at 0.3 to 4 times the measured value."}, "notes": ["The crystal is taken as perfectly ordered, and any mixing of its elements on one kind of site, as in a solid solution, would usually lower the conductivity, and greatly if their masses differ widely.", "Wavevectors q are in the reciprocal axes of the conventional cell.", "The remaining notes are on the crystal's structure and ground state.", "The gap of a halide in r²SCAN+rVV10 is typically 25 to 35% too narrow, by our tests."], "caution": "Some of these results are doubtful; see the notes after them.", "values": {"conductivity_W_per_m_K": null}, "structure": {"cell": {"a": 5.218}, "sites": [["Cs", "1a", 0, 0, 0], ["Cd", "1b", 0.5, 0.5, 0.5], ["Cl", "3c", 0, 0.5, 0.5]], "relaxed_in": "r²SCAN+rVV10", "starting_structure": "a calculated one from the Materials Project"}, "ground_state": {"method": "r²SCAN+rVV10", "program": "dft", "energy_above_hull_meV_per_atom": 0, "magnetic_order": "none"}, "notes_on_the_results": {"notes": ["The conductivity isn't settled, since in displacements as large as thermal motion's at 600 K the cubic forces are 38.5% of the harmonic ones, and we trust force constants of the lattice at rest only up to 30%. The fitted force constants give no imaginary phonon.", "Its phonons' widths are on average 29.2% of their frequencies, counting none as over 100%, where we trust this perturbation theory only up to 8%. Without four-phonon scattering, whose calculated rates are unsure once they are so high, the mean width would be 16.0%. The solution itself came to 0.51 W/(m K), as a mean over directions. That and the figures below may be far off, and count as no values. In our tests, crystals that were too anharmonic mostly came out at 0.4 to 0.9 times their measured conductivities, but CuI at 4 times. The force constants were fitted to the forces in 74 randomly displaced supercells, with Born charges found by perturbation theory with r²SCAN.", "The heat capacity is 1.45 MJ/(m³ K). In displacements as large as classical thermal motion's, the cubic forces are 39% of the harmonic ones. The strongest bonds set that figure, which says little of a loosely held atom. Over all the modes, most of which carry little heat, the phonons' widths are on average 29.2% of their frequencies, and would be 16.0% without four-phonon scattering. Four-phonon collisions make 35% of the scattering of those that carry the heat.", "Half of the heat is carried by phonons below 66 cm⁻¹, and nine tenths below 208, in a spectrum that reaches 301. Half is carried by free paths of over 0.84 nm, in modes that hold 7.0% of the heat capacity. Half is carried by phonons that are faster than 2.0 km/s, and half by those that live longer than 0.41 ps. These medians follow whichever modes still carry the heat, so more scattering can raise them.", "By frequency, in steps of 25 cm⁻¹ from zero, the shares of the heat are 16, 20, 19, 14, 10, 2, 2, 4, 7 and 5%, with 1% above 250. By branch, counted from the lowest at each wavevector, the first 6 carry 13, 11, 13, 6, 10 and 6%, and the other 9 together 41%.", "These are the 8 modes with the largest shares of the heat on this mesh of 2,197 wavevectors, each with its number of equivalent wavevectors, its frequency, speed and lifetime, and their joint share: branch 3 at q = (1/13, 1/13, 0), ×12, 26 cm⁻¹, 3.4 km/s, 4.3 ps, 4.0%; branch 3 at q = (1/13, 0, 0), ×6, 19 cm⁻¹, 3.6 km/s, 5.6 ps, 3.4%; branch 1 at q = (1/13, 1/13, 0), ×12, 13 cm⁻¹, 1.9 km/s, 6.3 ps, 1.8%; branch 2 at q = (1/13, 0, 0), ×6, 9 cm⁻¹, 1.9 km/s, 10 ps, 1.7%; branch 1 at q = (1/13, 0, 0), ×6, 9 cm⁻¹, 1.9 km/s, 10 ps, 1.7%; branch 3 at q = (1/13, 1/13, 1/13), ×8, 31 cm⁻¹, 3.3 km/s, 2.9 ps, 1.5%; branch 1 at q = (2/13, 1/13, 0), ×24, 21 cm⁻¹, 1.8 km/s, 3.5 ps, 1.4%; branch 2 at q = (1/13, 1/13, 0), ×12, 16 cm⁻¹, 2.0 km/s, 3.9 ps, 1.3%. The modes nearest Γ also stand for the longer waves that the mesh misses, so their shares, and those of the lowest frequencies, depend on the mesh. The four-phonon rates are sampled at random, so the lifetime and share of a mode that is scattered mostly that way can be far off.", "It would be 48% higher without four-phonon scattering, the same with one isotope of each element, and the same by relaxation times. Tunnelling between modes gives 37% of it, or 0.19 W/(m K), which is left out of the shares of the heat above. Our own correction for the longest sound waves, which phono3py's mesh samples poorly, gives 4% of the conductivity. In grains of 100 nm, whose walls scatter every phonon, it is 0.50 W/(m K), or 98% as much. That includes 0.19 W/(m K) of tunnelling, which was calculated again with the walls' scattering added to the modes' widths. Of the heat in those grains, tunnelling aside, half is carried below 69 cm⁻¹ and nine tenths below 209, and the lowest three branches carry 35%. Tunnelling isn't calculated again for the mean values without four-phonon scattering and with one isotope of each element, but is held at 0.19 W/(m K).", "By the fitted force constants, the lowest optical mode at Γ is 55 cm⁻¹, with 50% of its kinetic energy on Cs and 44% on Cd; and the lowest mode of the waves that double the cell, at R, is 34 cm⁻¹, with 100% of its kinetic energy on Cl. Under 40 cm⁻¹ the fit can be off by tens of cm⁻¹, and can hide a weak instability. A mode can be low because its atoms are heavy, so these shares needn't show which atom is held most loosely.", "At 600 K its phonons are strongly damped. Heat then also shifts their frequencies, which is left out, and can change the value by a third or more.", "A separate calculation of its harmonic spectrum, by frozen waves, found no imaginary mode at its own wavevectors."]}, "run_times": {"this_property": ["Drawing of randomly displaced supercells: 1 s on 4 vCPUs (AMD EPYC).", "r²SCAN+rVV10 single point, 72 runs: from 7 s (20 atoms, 4 k-points) to 32 s (25 atoms, 9 k-points) on 4 vCPUs, summing to 17 min.", "r²SCAN+rVV10 single point, 6 runs (30 atoms): from 5 s (2×2×2 k-mesh) to 11 s (12 k-points) on 16 vCPUs (AMD EPYC), summing to 47 s.", "r²SCAN DFPT permittivity and Born charges with their ground state (5 atoms, 54 k-points, further k-points of its own for the field's response): 15 s on 4 vCPUs (AMD EPYC).", "phono3py and FourPhonon, phonon Boltzmann transport with three-phonon scattering and randomly sampled four-phonon processes, after a fit of force constants to given forces (5 atoms, 2,197 three-phonon q-points): 94 s on 16 vCPUs (Intel Xeon).", "Together these used 1.8 vCPU-hours."]}}